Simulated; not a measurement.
{"formula": "Ga4SbAs3", "space_group": "P-43m", "property": "point defect", "of": {"defect": "Sb vacancy"}, "method": {"name": "r²SCAN+rVV10 supercell at one k-point, searched from several starting structures in PBEsol, corrected for its size, and set against HSE06's band edges, with the energies of the states that are stable or nearly so from a larger supercell of 96 atoms", "program": "VASP 6.6.1, with our DFT code for the band edges and the permittivity, and pydefect 0.10.1 for the correction", "known_error": "Seven anion vacancies' levels were 0.6 eV from measured ones on average; formation energies were 0.5 eV off for Schottky and Frenkel pairs, nearly all in halides, and a like calculation of neutral oxygen vacancies was 0.8 eV off; those tests had no larger supercell."}, "notes": ["Charges from +3 to −3 were calculated, in a supercell of 48 atoms whose images lie 10.0 Å apart. There, at one mean-value k-point, away from Γ, VASP relaxed 19 defect structures with PBEsol, and then, with r²SCAN+rVV10, the best at each charge that the defect held. A relaxation stops, often at its first step in the second functional, once it is predicted to gain under 4 meV more in the first or 8 meV in the second, and that gain is counted. One that runs out of steps may have up to 50 meV left. The size correction (after Kumagai and Oba) uses a static permittivity of 13.4, from our DFT code's perturbation theory with r²SCAN. That functional gives this crystal a direct gap of only 0.49 eV, so the permittivity is a rough one, from a coarse k-mesh that avoids the points of high symmetry.", "The remaining notes are on the crystal's structure and ground state.", "With spin–orbit coupling a gap in r²SCAN+rVV10 is usually too narrow, so it needn't be nearer the real one than the gap without."], "caution": "Some of these results are doubtful; see the notes after them.", "values": {"host_band_gap_eV": 0.83, "stable_charges": [1, -1], "further_charges_may_be_stable": true, "transition_levels": [{"charges": "+1/-1", "above_valence_band_eV": 0.37, "below_conduction_band_eV": 0.46}], "formation_energy_with_fermi_level_at_valence_band_top_eV": {"+3": 2.98, "+2": 2.83, "+1": 2.25, "0": 2.67, "-1": 2.98, "-2": 4.29, "-3": 5.37}, "formation_energy_with_fermi_level_in_mid_gap_eV": 2.57, "growth_for_these_energies": {"favours_the_defect": "most", "chemical_potentials_from_elements_at_0_K_eV": {"Sb": -0.41}, "in_equilibrium_with": ["the phases into which the crystal would decompose, in its place", "elemental Ga", "solid GaAs from the Materials Project"]}, "opposite_growth": {"chemical_potentials_from_elements_at_0_K_eV": {"Sb": 0.0}, "in_equilibrium_with": ["the phases into which the crystal would decompose, in its place", "elemental Sb"], "adds_to_formation_energy_eV": 0.41}, "capture_of_a_carrier": {"charge_before": 0, "captures": "hole", "zero_phonon_line_eV": 0.42, "relaxation_energy_eV": 0.44, "mean_phonon_energy_meV": 13, "huang_rhys_factor": 35.2, "classical_barrier_to_nonradiative_capture_eV": 0.0, "emission_peak_if_radiative_eV": null, "emission_width_at_300_K_eV": null}}, "structure": {"cell": {"a": 5.764}, "sites": [["Ga", "4e", 0.2584, 0.2584, 0.2584], ["Sb", "1a", 0, 0, 0], ["As", "3c", 0, 0.5, 0.5]], "relaxed_in": "r²SCAN+rVV10", "starting_structure": "an ordered model of a disordered alloy, made by putting other elements into a structure from the Materials Project or the Crystallography Open Database and relaxing it with the learned potential PET-OMat"}, "ground_state": {"method": "r²SCAN+rVV10", "program": "our DFT code", "energy_above_hull_meV_per_atom": 29, "magnetic_order": "none"}, "notes_on_the_results": {"notes": ["Aligned by the mean electrostatic potential, HSE06's valence-band top lies 0.15 eV below r²SCAN+rVV10's, and its conduction-band bottom 0.24 eV above r²SCAN+rVV10's, whose gap is 0.45 eV with the supercell's settings. These values leave out spin–orbit coupling, which narrows the ground state's gap by 0.14 eV. Unless it is said below, a deep level stays put while those edges move, so its depth changes by that edge's shift.", "With r²SCAN+rVV10, VASP also relaxed the states that are stable or nearly so in a larger supercell, of 96 atoms whose images lie 14.1 Å apart, and corrected them likewise. That changed their energies by −0.16 eV at +1, −0.24 eV at 0 and −0.10 eV at −1. The results include those changes, while the structures, the relaxation that follows a capture and any other state's energy are the first cell's. Counting from the valence-band top, the first cell alone gave (+1/−1) at 0.33 eV. A still larger cell might move the formation energy by up to as much again, either way.", "The level (+1/−1) takes more than one electron at once, but there the charge 0 lies 0.06 eV higher, so near that a negative U isn't shown.", "At a charge of +1, its 4 nearest Ga (at first 2.58 Å away) move by up to 0.3 Å outwards and 0.6 Å inwards. At a charge of −1, its 4 nearest Ga (at first 2.58 Å away) move about 0.5 Å inwards.", "At a charge of −3 it or the atoms near it can rearrange, but the best such structure that was found misses being stable by 0.73 eV where it comes nearest: its 4 nearest Ga (at first 2.58 Å away) move about 0.75 Å inwards.", "These energies put the crystal 29 meV per atom above its competing phases of other formulas, which is within the functional's error, so it is taken as level with them, which narrows the chemical potentials' range or fixes them.", "At a charge of 0 the defect can capture a hole from the valence-band top, which frees 0.42 eV. The atoms then move, by 6.2 amu^½ Å in mass-weighted distance, and give 0.44 eV to phonons, which is more than that, so it gives off no light. Of that relaxation, 0.02 eV is the correction for the cell's size, mostly for the ions' polarisation beyond it. The motion and its forces are only those within the cell. By the forces that set off that motion, the phonons' mean energy is 13 meV, and so the Huang–Rhys factor is 35. The two states' parabolas cross 0.00 eV up, which is the classical barrier to capture without light. Any error in HSE06's gap passes into these energies. This capture is at the level (+1/0), 0.42 eV above the valence-band top and 0.41 eV below the conduction-band bottom. That isn't among the levels above, since the state at a charge of 0 misses being stable by 0.06 eV where it comes nearest. In that state, with one unpaired electron, its 4 nearest Ga (at first 2.58 Å away) move by up to 0.6 Å inwards. Stiff modes rule the phonons' mean energy, so the Huang–Rhys factor is a lower bound. In our tests in GaN, this method's emission peaks were 0.15 to 0.9 eV too low.", "With the Fermi level at the conduction-band bottom, As on Sb's site and a distant vacancy of As together cost 0.8 eV less, so there this vacancy may turn into such a pair.", "The size correction reaches 1.9 eV in the first supercell, so the energy at a charge of −3 is less sure.", "The remaining notes are on the crystal's structure and ground state.", "In r²SCAN+rVV10, a gap as narrow as this crystal's is often half the real one, or less."]}, "run_times": {"this_property": ["Our DFT code, r²SCAN single point, 2 runs (8 atoms): 6 s (54 k-points) and 8 s (256 k-points) on 4 vCPUs (AMD EPYC).", "Our DFT code, r²SCAN single point with band energies, 3 runs (8 atoms): from 4 s (5×5×5 k-mesh, bands at 4 k-points) to 14 s (128 k-points, bands at 48 k-points) on 4 vCPUs (AMD EPYC), summing to 25 s.", "Our DFT code, HSE06 single point with band energies (8 atoms, 5×5×5 k-mesh, bands at 1 k-point): 26 s on 16 vCPUs (AMD EPYC).", "Our DFT code, r²SCAN DFPT permittivity and Born charges with their ground state (8 atoms, 54 k-points): 3.7 min on 4 vCPUs (Intel Xeon Platinum 8259CL).", "Our DFT code, r²SCAN DFPT Γ-point phonons with their ground state (8 atoms, 54 k-points): 6.3 min on 4 vCPUs (AMD EPYC 9R45).", "pydefect, finite-size charge corrections, 26 runs: 2 to 3 s each on 4 vCPUs, summing to 57 s.", "Its runs, timed or not, include those on the perfect crystal, and any on an element, but not those behind its hull of competing phases."]}}